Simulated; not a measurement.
{"material": "amorphous SiZrO₄ on monolayer MoTe₂", "family": "amorphous insulators on monolayer channels", "design": {"channel": "MoTe2", "host": "Zr", "guest": "Si", "share": 0.5, "nitrogen": 0}, "what": "one periodic stack of amorphous SiZrO₄ and monolayer MoTe₂, with two interfaces", "formula": "Mo12Zr24H8O100Si24Te24", "method": "A stack is periodic, with one perfect trigonal prismatic sheet of 12 formula units between the two faces of a film of the insulator. The film was melted and quenched alone by the learned potential PET-MAD, with every mass set to 25 u, and four hydrogens on each face, which extra anions balance (two H₂O in an oxide). Restraints kept it within 21 Å, the anions apart, and each hydrogen on an anion near its face. That potential, with D3's dispersion, laid the sheet on the film and set the stack's height. Then r²SCAN+rVV10 relaxed its atoms for up to about eight steps at Γ, and r²SCAN at one other k-point lined up the sheet and the film's middle by the potentials at their atoms. The insulator's edges are medians over 6 cells of the glass alone, which PET-MAD quenched and r²SCAN relaxed. They are from PBE0 with 1/ε∞ of exact exchange, in one snapshot of PET-MAD's zero-point and 300 K vibrations. The sheet is cut from the 2H crystal, as r²SCAN+rVV10 relaxes that. Its edges are the free sheet's in HSE06, each moved as spin–orbit coupling moves r²SCAN's. The code is our DFT code, but for the crystal, the spin–orbit shifts and the glass's ε∞, which are VASP's.", "check_against_measurements": {"summary": "This method failed its check, against 20 barriers for holes by photoemission on MoS₂ and WS₂ of one or more layers. A change of insulator was 1.31 eV off (root mean square), where 0.5 was allowed and predicting no change gives 1.28. The values were 1.0 eV off, and the worst, one each of TiO₂ and ZnO, 2.5 eV. Three changes of channel on silica were 0.95 eV off, against 0.57. Six conduction edges by internal photoemission were from 0.4 eV too low to 1.4 eV too high. These figures are from before hydrogen was tethered to the anions in the melt. The channel's gap, which the barrier for electrons subtracts, is unchecked, as are the density, the permittivity and the bonds.", "properties": {}}, "caveats": ["The barriers rest on the dipoles of the film's faces, which the potential and the assumed amount of hydrogen set, and the standard errors leave that out. The potential feels no long-range field, and nothing keeps a film unpolarised. So a stack's barriers are for the film's middle, between faces whose own can differ by 2 eV. An insulator that is grown on a sheet may meet it quite differently, and its screening of the sheet's gap isn't included.", "A stack has a gap if r²SCAN gives it over 0.3 eV at its one k-point. The others are averaged in, and the mean is unsound if they are the majority.", "By our own rule, a cell is partly crystallised if its cations' strongest Bragg peak is over half a perfect crystal's. Glassy ones have 0.15 to 0.4 of it, and some lie between.", "The hybrid's gaps of these glasses can miss those of real films by about 2 eV either way. Silica's is 9.9 eV against a measured 8.9 (Afanas'ev and Stesmans, 2000).", "The quick quench leaves defects in some films, such as molecules of water, or silicon with under four anions."], "against_photoemission": "This very pair wasn't compared. In the check's SiO₂ on multilayer MoTe₂, the insulator's conduction edge over the channel's valence edge is 0.28 eV below one group's measured value. This design may miss by another amount.", "this_stack": {"electron_barrier_ev": 2.522, "hole_barrier_ev": 3.411, "r2scan_gap_at_one_k_point_ev": 1.517}, "mean_of_all_stacks": {"electron_barrier_ev": 1.732, "hole_barrier_ev": 4.203, "percent_with_a_gap": 100.0}, "partly_crystallised": false, "strongest_bragg_peak_of_the_cations": 0.187, "closest_pair_across_without_hydrogen": {"atoms": "Te–O", "angstrom": 3.16}, "hydrogens_on_no_anion": 0, "oxygens_with_two_or_more_hydrogens": 1, "silicons_with_under_four_anions": 0, "quench_ps": 13.8, "structure_from_learned_potential": {"lattice_angstrom": [[12.271, 0.0, 0.0], [-6.135, 10.627, 0.0], [0.0, 0.0, 26.783]], "sites_fractional": [["Mo", 0.1567, 0.6468, 0.0626], ["Te", 0.8235, 0.3148, 0.9945], ["Te", 0.8262, 0.3155, 0.1287], ["Mo", 0.3255, 0.9811, 0.063], ["Te", 0.9899, 0.6479, 0.9954], ["Te", 0.9903, 0.648, 0.1293], ["Mo", 0.1585, 0.1478, 0.062], ["Te", 0.8247, 0.8141, 0.9941], ["Te", 0.8239, 0.8149, 0.1286], ["Mo", 0.3233, 0.4802, 0.0607], ["Te", 0.9902, 0.1443, 0.9948], ["Te", 0.9906, 0.1477, 0.1282], ["Mo", 0.4907, 0.8142, 0.0619], ["Te", 0.1569, 0.4813, 0.9937], ["Te", 0.1573, 0.4795, 0.1282], ["Mo", 0.4912, 0.3164, 0.0626], ["Te", 0.1584, 0.9797, 0.9958], ["Te", 0.1582, 0.9819, 0.1294], ["Mo", 0.6578, 0.6483, 0.0613], ["Te", 0.3246, 0.3134, 0.9941], ["Te", 0.3237, 0.3154, 0.1287], ["Mo", 0.8229, 0.9799, 0.0617], ["Te", 0.4911, 0.6481, 0.994], ["Te", 0.4888, 0.6458, 0.1277], ["Mo", 0.6588, 0.1486, 0.0625], ["Te", 0.3225, 0.8118, 0.9962], ["Te", 0.3246, 0.8136, 0.1297], ["Mo", 0.8237, 0.4815, 0.0622], ["Te", 0.4929, 0.1508, 0.9969], ["Te", 0.4925, 0.1496, 0.1296], ["Mo", 0.9907, 0.8147, 0.0625], ["Te", 0.6571, 0.4808, 0.9947], ["Te", 0.6578, 0.483, 0.1292], ["Mo", 0.991, 0.314, 0.0609], ["Te", 0.6566, 0.9814, 0.9948], ["Te", 0.6573, 0.9807, 0.1292], ["O", 0.5382, 0.9117, 0.3752], ["O", 0.8316, 0.5663, 0.5652], ["O", 0.9057, 0.2189, 0.4762], ["Si", 0.778, 0.3018, 0.3711], ["O", 0.3844, 0.984, 0.907], ["Si", 0.5449, 0.4228, 0.5648], ["O", 0.3206, 0.3514, 0.8186], ["O", 0.731, 0.2327, 0.8242], ["O", 0.4927, 0.2186, 0.8329], ["Zr", 0.9497, 0.6454, 0.5101], ["O", 0.9357, 0.8123, 0.5075], ["O", 0.6347, 0.7056, 0.2342], ["O", 0.6128, 0.3373, 0.5724], ["O", 0.2372, 0.5373, 0.8508], ["O", 0.598, 0.488, 0.3023], ["Si", 0.66, 0.6725, 0.6221], ["Zr", 0.2205, 0.1785, 0.5492], ["O", 0.1368, 0.8139, 0.4692], ["Zr", 0.3154, 0.1935, 0.8246], ["O", 0.8675, 0.5989, 0.4427], ["O", 0.7657, 0.695, 0.666], ["O", 0.1662, 0.664, 0.7888], ["O", 0.0809, 0.8306, 0.7643], ["O", 0.934, 0.822, 0.3985], ["O", 0.6872, 0.3546, 0.3512], ["O", 0.2783, 0.9464, 0.8233], ["O", 0.3601, 0.7894, 0.8527], ["Zr", 0.086, 0.0981, 0.73], ["O", 0.1923, 0.9747, 0.3986], ["O", 0.6841, 0.8299, 0.7269], ["O", 0.8489, 0.8277, 0.3072], ["Zr", 0.6317, 0.8467, 0.416], ["O", 0.7217, 0.7518, 0.5715], ["O", 0.0906, 0.2663, 0.8878], ["Si", 0.5604, 0.0526, 0.3742], ["O", 0.9001, 0.4264, 0.5138], ["O", 0.4567, 0.6221, 0.7279], ["Zr", 0.155, 0.3589, 0.8269], ["O", 0.7867, 0.6075, 0.3517], ["O", 0.8291, 0.9566, 0.6494], ["O", 0.2442, 0.6732, 0.4264], ["O", 0.7097, 0.0473, 0.7046], ["O", 0.8945, 0.7033, 0.85], ["Si", 0.9034, 0.6749, 0.3917], ["Si", 0.0915, 0.3157, 0.6523], ["Zr", 0.6302, 0.6539, 0.7492], ["Zr", 0.0304, 0.0847, 0.87], ["Si", 0.8294, 0.2928, 0.484], ["O", 0.1823, 0.4078, 0.6089], ["Zr", 0.0895, 0.9561, 0.4657], ["O", 0.2626, 0.1128, 0.6193], ["O", 0.4028, 0.996, 0.6442], ["O", 0.281, 0.854, 0.3319], ["O", 0.0282, 0.6808, 0.3691], ["Si", 0.9157, 0.0538, 0.6064], ["O", 0.0406, 0.0304, 0.5966], ["O", 0.4623, 0.8371, 0.689], ["Zr", 0.5262, 0.5489, 0.4515], ["O", 0.9613, 0.0256, 0.4713], ["O", 0.9803, 0.3156, 0.8017], ["Zr", 0.2759, 0.8047, 0.6637], ["O", 0.2792, 0.5919, 0.5187], ["Zr", 0.5467, 0.0387, 0.6952], ["Si", 0.8283, 0.7736, 0.8234], ["Si", 0.3465, 0.9881, 0.304], ["Zr", 0.9934, 0.6475, 0.8089], ["O", 0.2339, 0.1649, 0.4701], ["Si", 0.5819, 0.1681, 0.81], ["O", 0.2565, 0.052, 0.3065], ["O", 0.095, 0.2256, 0.5282], ["O", 0.6337, 0.4909, 0.7389], ["O", 0.3839, 0.8371, 0.4924], ["O", 0.6753, 0.6979, 0.8222], ["Zr", 0.9682, 0.4901, 0.6872], ["O", 0.0841, 0.6856, 0.677], ["Si", 0.7784, 0.9653, 0.7051], ["Zr", 0.2497, 0.8632, 0.5408], ["Si", 0.2289, 0.6605, 0.8407], ["O", 0.8973, 0.9146, 0.8466], ["Si", 0.4439, 0.6949, 0.6796], ["O", 0.4882, 0.2825, 0.67], ["O", 0.1865, 0.9994, 0.53], ["O", 0.0438, 0.0297, 0.3474], ["O", 0.801, 0.9341, 0.3819], ["Si", 0.8637, 0.3418, 0.7969], ["O", 0.4576, 0.6831, 0.448], ["O", 0.9679, 0.1966, 0.6254], ["O", 0.5485, 0.7013, 0.6396], ["O", 0.1487, 0.2415, 0.686], ["O", 0.1995, 0.1004, 0.8808], ["Zr", 0.6475, 0.3553, 0.7064], ["O", 0.1504, 0.867, 0.6101], ["O", 0.7059, 0.1524, 0.3604], ["O", 0.5241, 0.0197, 0.8257], ["O", 0.9111, 0.3701, 0.3422], ["O", 0.5686, 0.6955, 0.3532], ["Si", 0.3387, 0.6909, 0.4726], ["O", 0.2637, 0.2145, 0.375], ["O", 0.374, 0.9804, 0.2449], ["Si", 0.2278, 0.9363, 0.766], ["O", 0.1074, 0.6674, 0.5414], ["O", 0.8488, 0.7701, 0.7615], ["O", 0.7945, 0.4449, 0.6568], ["Si", 0.0113, 0.1791, 0.4774], ["O", 0.994, 0.474, 0.6108], ["O", 0.584, 0.5217, 0.6099], ["O", 0.7919, 0.3234, 0.4305], ["O", 0.3991, 0.3056, 0.5652], ["O", 0.6882, 0.7353, 0.4564], ["O", 0.4306, 0.04, 0.544], ["Zr", 0.6793, 0.6763, 0.3001], ["O", 0.3485, 0.4078, 0.4412], ["O", 0.913, 0.5941, 0.7404], ["O", 0.0542, 0.3893, 0.6929], ["Zr", 0.8068, 0.4026, 0.5828], ["O", 0.2969, 0.6345, 0.6578], ["Si", 0.1305, 0.9823, 0.626], ["Zr", 0.1962, 0.7905, 0.3971], ["O", 0.9046, 0.4692, 0.8284], ["O", 0.9086, 0.036, 0.7373], ["Si", 0.9058, 0.9094, 0.3577], ["Si", 0.3881, 0.9324, 0.8514], ["O", 0.3187, 0.9177, 0.7293], ["O", 0.1008, 0.1598, 0.803], ["Zr", 0.9373, 0.745, 0.7033], ["O", 0.8265, 0.3545, 0.7398], ["O", 0.1209, 0.6651, 0.8794], ["Si", 0.1911, 0.0704, 0.3556], ["Si", 0.2426, 0.2679, 0.4279], ["Zr", 0.4645, 0.1702, 0.6133], ["O", 0.2414, 0.0783, 0.7603], ["Zr", 0.7962, 0.8612, 0.5136], ["O", 0.6578, 0.939, 0.4803], ["O", 0.0658, 0.9469, 0.6821], ["O", 0.1016, 0.2489, 0.4294], ["Zr", 0.1899, 0.5717, 0.5843], ["O", 0.5701, 0.1751, 0.7492], ["O", 0.5825, 0.4687, 0.402], ["O", 0.7076, 0.202, 0.519], ["O", 0.5286, 0.0779, 0.4312], ["Si", 0.6544, 0.4642, 0.3533], ["O", 0.6257, 0.1848, 0.6471], ["O", 0.3013, 0.7741, 0.5913], ["Zr", 0.5548, 0.0296, 0.4977], ["O", 0.4767, 0.0755, 0.3332], ["O", 0.8396, 0.0161, 0.5554], ["O", 0.8378, 0.0831, 0.8712], ["O", 0.5684, 0.4951, 0.5126], ["H", 0.6804, 0.7748, 0.2117], ["H", 0.9691, 0.4562, 0.3507], ["H", 0.4848, 0.6777, 0.345], ["H", 0.3121, 0.981, 0.2231], ["H", 0.8242, 0.151, 0.8604], ["H", 0.3217, 0.0096, 0.9093], ["H", 0.0762, 0.5944, 0.9015], ["H", 0.7763, 0.0088, 0.8537]]}, "structure_after_r2scan": {"lattice_angstrom": [[12.271, 0.0, 0.0], [-6.135, 10.627, 0.0], [0.0, 0.0, 26.783]], "sites_fractional": [["Mo", 0.1781, 0.5916, 0.0603], ["Te", 0.8394, 0.2594, 0.9897], ["Te", 0.8408, 0.2594, 0.1269], ["Mo", 0.3352, 0.9195, 0.0594], ["Te", 0.0069, 0.5925, 0.9945], ["Te", 0.0044, 0.5917, 0.1241], ["Mo", 0.1814, 0.0919, 0.0581], ["Te", 0.8392, 0.7572, 0.9899], ["Te", 0.8391, 0.7578, 0.1274], ["Mo", 0.332, 0.4178, 0.0587], ["Te", 0.0049, 0.089, 0.9953], ["Te", 0.0065, 0.0917, 0.1223], ["Mo", 0.5057, 0.7627, 0.0592], ["Te", 0.1739, 0.4288, 0.9906], ["Te", 0.1717, 0.4235, 0.1275], ["Mo", 0.5067, 0.2672, 0.0592], ["Te", 0.1747, 0.9241, 0.9904], ["Te", 0.174, 0.9261, 0.1269], ["Mo", 0.6793, 0.5917, 0.0587], ["Te", 0.341, 0.2598, 0.9898], ["Te", 0.3387, 0.258, 0.1273], ["Mo", 0.8313, 0.9158, 0.0586], ["Te", 0.5057, 0.5908, 0.9936], ["Te", 0.5048, 0.589, 0.1236], ["Mo", 0.6808, 0.0927, 0.0588], ["Te", 0.3383, 0.7558, 0.9918], ["Te", 0.3404, 0.7587, 0.128], ["Mo", 0.8326, 0.4187, 0.0586], ["Te", 0.5085, 0.0956, 0.9952], ["Te", 0.5085, 0.0941, 0.1238], ["Mo", 0.006, 0.7653, 0.0589], ["Te", 0.6727, 0.4256, 0.99], ["Te", 0.6734, 0.426, 0.1275], ["Mo", 0.0063, 0.2663, 0.0579], ["Te", 0.6708, 0.9233, 0.9904], ["Te", 0.6728, 0.9246, 0.1268], ["O", 0.5365, 0.9286, 0.3758], ["O", 0.8432, 0.5993, 0.569], ["O", 0.9116, 0.2442, 0.4782], ["Si", 0.7807, 0.3195, 0.3724], ["O", 0.4149, 0.9305, 0.8939], ["Si", 0.5501, 0.44, 0.5641], ["O", 0.306, 0.3392, 0.8305], ["O", 0.7185, 0.2333, 0.8251], ["O", 0.4801, 0.2052, 0.8413], ["Zr", 0.9532, 0.6692, 0.5106], ["O", 0.9361, 0.834, 0.5085], ["O", 0.6112, 0.7314, 0.2392], ["O", 0.6236, 0.3612, 0.575], ["O", 0.2257, 0.5369, 0.8398], ["O", 0.6041, 0.5091, 0.3007], ["Si", 0.6527, 0.6902, 0.6222], ["Zr", 0.224, 0.1969, 0.5505], ["O", 0.1339, 0.8317, 0.4704], ["Zr", 0.302, 0.1829, 0.8348], ["O", 0.8667, 0.6191, 0.4441], ["O", 0.7553, 0.7108, 0.667], ["O", 0.1159, 0.6189, 0.7719], ["O", 0.0686, 0.8341, 0.7709], ["O", 0.9336, 0.8412, 0.3994], ["O", 0.6972, 0.3778, 0.3498], ["O", 0.2767, 0.952, 0.8258], ["O", 0.3474, 0.7779, 0.8139], ["Zr", 0.0799, 0.1114, 0.734], ["O", 0.1918, 0.9933, 0.4001], ["O", 0.675, 0.8463, 0.7259], ["O", 0.8471, 0.8462, 0.3077], ["Zr", 0.6303, 0.8632, 0.4158], ["O", 0.7162, 0.7721, 0.5722], ["O", 0.0725, 0.2623, 0.8933], ["Si", 0.5575, 0.0694, 0.3753], ["O", 0.8979, 0.4444, 0.5168], ["O", 0.4453, 0.6361, 0.7275], ["Zr", 0.1391, 0.3498, 0.8318], ["O", 0.7895, 0.6281, 0.3522], ["O", 0.8201, 0.9741, 0.649], ["O", 0.2416, 0.6864, 0.4278], ["O", 0.7041, 0.0662, 0.7069], ["O", 0.8641, 0.6961, 0.8503], ["Si", 0.9037, 0.6943, 0.3927], ["Si", 0.0922, 0.3313, 0.6555], ["Zr", 0.6196, 0.6691, 0.7472], ["Zr", 0.0103, 0.0795, 0.8762], ["Si", 0.8293, 0.3125, 0.4854], ["O", 0.1833, 0.4249, 0.6123], ["Zr", 0.0896, 0.9765, 0.4665], ["O", 0.2615, 0.132, 0.6208], ["O", 0.3976, 0.0158, 0.6487], ["O", 0.2812, 0.8723, 0.3345], ["O", 0.0295, 0.7006, 0.371], ["Si", 0.9148, 0.0709, 0.6076], ["O", 0.0373, 0.0438, 0.599], ["O", 0.454, 0.8539, 0.6895], ["Zr", 0.5321, 0.5669, 0.4505], ["O", 0.9633, 0.0472, 0.4713], ["O", 0.9658, 0.3145, 0.807], ["Zr", 0.2658, 0.8245, 0.6641], ["O", 0.2808, 0.6083, 0.5202], ["Zr", 0.5389, 0.0534, 0.7008], ["Si", 0.8077, 0.7767, 0.8246], ["Si", 0.3453, 0.0044, 0.3048], ["Zr", 0.968, 0.6444, 0.812], ["O", 0.2353, 0.1832, 0.4709], ["Si", 0.5718, 0.1736, 0.8092], ["O", 0.2558, 0.0687, 0.3077], ["O", 0.0988, 0.2444, 0.5297], ["O", 0.627, 0.5076, 0.7391], ["O", 0.3809, 0.8518, 0.4928], ["O", 0.6554, 0.7045, 0.8205], ["Zr", 0.9776, 0.5137, 0.6959], ["O", 0.0723, 0.7113, 0.6801], ["Si", 0.7715, 0.9824, 0.7053], ["Zr", 0.2517, 0.8821, 0.5415], ["Si", 0.2118, 0.649, 0.8178], ["O", 0.8749, 0.9125, 0.8512], ["Si", 0.4348, 0.7121, 0.6801], ["O", 0.4915, 0.3095, 0.6681], ["O", 0.1881, 0.0182, 0.5308], ["O", 0.0434, 0.0478, 0.3484], ["O", 0.8003, 0.9529, 0.3825], ["Si", 0.8535, 0.3455, 0.8005], ["O", 0.4581, 0.7001, 0.4487], ["O", 0.97, 0.2136, 0.6272], ["O", 0.5381, 0.7158, 0.6395], ["O", 0.1478, 0.2564, 0.6899], ["O", 0.1734, 0.085, 0.8857], ["Zr", 0.6472, 0.3759, 0.7072], ["O", 0.1541, 0.8883, 0.6114], ["O", 0.7043, 0.1694, 0.3634], ["O", 0.5152, 0.0189, 0.805], ["O", 0.9139, 0.3772, 0.3437], ["O", 0.5724, 0.7077, 0.3564], ["Si", 0.3379, 0.7053, 0.4735], ["O", 0.2638, 0.2328, 0.3756], ["O", 0.3719, 0.9914, 0.2465], ["Si", 0.214, 0.9423, 0.7704], ["O", 0.1089, 0.6857, 0.5414], ["O", 0.8387, 0.7851, 0.7633], ["O", 0.8031, 0.4665, 0.6614], ["Si", 0.0146, 0.2008, 0.4788], ["O", 0.0041, 0.5037, 0.616], ["O", 0.5799, 0.5408, 0.6079], ["O", 0.7958, 0.3468, 0.4316], ["O", 0.4058, 0.319, 0.5643], ["O", 0.69, 0.7543, 0.4569], ["O", 0.4314, 0.0546, 0.5465], ["Zr", 0.6782, 0.6961, 0.2978], ["O", 0.3529, 0.4269, 0.4416], ["O", 0.8939, 0.6045, 0.743], ["O", 0.0519, 0.402, 0.6961], ["Zr", 0.8198, 0.438, 0.5875], ["O", 0.286, 0.6519, 0.6595], ["Si", 0.13, 0.0007, 0.6287], ["Zr", 0.1971, 0.8076, 0.3992], ["O", 0.887, 0.4696, 0.8338], ["O", 0.9023, 0.049, 0.7369], ["Si", 0.9047, 0.9272, 0.3581], ["Si", 0.388, 0.9166, 0.8343], ["O", 0.3023, 0.9248, 0.7316], ["O", 0.0815, 0.1577, 0.8076], ["Zr", 0.9286, 0.7584, 0.7057], ["O", 0.8272, 0.37, 0.7433], ["O", 0.133, 0.6885, 0.8608], ["Si", 0.1908, 0.088, 0.3565], ["Si", 0.2455, 0.2872, 0.4288], ["Zr", 0.467, 0.1888, 0.6152], ["O", 0.2289, 0.0837, 0.7665], ["Zr", 0.7952, 0.8807, 0.5142], ["O", 0.6567, 0.9552, 0.4805], ["O", 0.0648, 0.9621, 0.6849], ["O", 0.1058, 0.2717, 0.4309], ["Zr", 0.1906, 0.5884, 0.5862], ["O", 0.5629, 0.2043, 0.7504], ["O", 0.5842, 0.4837, 0.4006], ["O", 0.7044, 0.2138, 0.5165], ["O", 0.5213, 0.0922, 0.4318], ["Si", 0.6596, 0.4846, 0.3519], ["O", 0.62, 0.1996, 0.6522], ["O", 0.2998, 0.7929, 0.5926], ["Zr", 0.5538, 0.0456, 0.4981], ["O", 0.4771, 0.0934, 0.3331], ["O", 0.843, 0.0376, 0.5556], ["O", 0.8209, 0.0839, 0.8765], ["O", 0.5748, 0.5093, 0.511], ["H", 0.6269, 0.7994, 0.2168], ["H", 0.978, 0.4614, 0.352], ["H", 0.4863, 0.6833, 0.3483], ["H", 0.3061, 0.9765, 0.2232], ["H", 0.8135, 0.1551, 0.8652], ["H", 0.3614, 0.9542, 0.9116], ["H", 0.1232, 0.6583, 0.8948], ["H", 0.7578, 0.0108, 0.8588]]}, "definitions": "The barrier for holes is the channel's valence edge less the insulator's, and that for electrons is the insulator's conduction edge less the channel's. By our own rule, the glass's valence edge passes over one filled level for every 20 anions, which in oxides usually puts it 0.2 to 0.7 eV under the highest, and with nitrogen can put it further. Its conduction edge passes over up to as many empty levels that are spread over fewer than ten atoms.", "run_times": ["r²SCAN and HSE06 on the channel in our DFT code, 2 runs (3 to 12 atoms): 17 to 235 s each on 16 vCPUs (AMD EPYC, Intel Xeon).", "melt, quench and vibrations of the glass with PET-MAD, 6 runs (108 atoms): 3,154 to 3,234 s each on 4 vCPUs (AMD EPYC).", "r²SCAN relaxation of the glass in our DFT code, 6 runs (108 atoms): 109 to 678 s each on 16 vCPUs (AMD EPYC, Intel Xeon).", "levels of the glass in our DFT code, once with HSE06 and twice with dielectric-dependent PBE0, 6 runs (108 atoms): 219 to 726 s each on 16 vCPUs (AMD EPYC, Intel Xeon).", "melt and quench of the film with PET-MAD, 16 runs (156 atoms): 1,976 to 2,989 s each on 4 vCPUs (AMD EPYC).", "relaxation of the sheet on the film with PET-MAD and D3, 16 runs (192 atoms): 530 to 849 s each on 4 vCPUs (AMD EPYC).", "r²SCAN+rVV10 relaxation of the stack in our DFT code, 16 runs (192 atoms): 101 to 195 s each on 16 vCPUs (AMD EPYC, Intel Xeon)."]}